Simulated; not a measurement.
{"material": "amorphous As₃₈Ge₂₉Se₃₃", "family": "infrared chalcogenide glasses", "design": {"base": "As", "second": "Ge", "second_percent": 29, "third": "Se", "third_percent": 33, "fourth": null, "fourth_percent": 0}, "nominal_atomic_percent": {"As": 38.0, "Ge": 29.0, "Se": 33.0}, "method": "One cell of this glass, which learned potentials quenched from the melt and DFT then relaxed. One cell's values scatter about the glass's. The melts were cooled under a load, which was chosen to bring six trial glasses near their measured densities. So fast a quench leaves more disorder than a real glass has, and the composition may really crystallise or unmix. VASP then calculated the cells in r²SCAN+rVV10 at one k-point, without spin. A cell counts as relaxed if no force is over 0.15 eV/Å. A learned potential proposes how the ions follow a strain or a field, and directions in which it slides are pinned. That can leave one cell's modulus a fifth too high. The moduli are Voigt's averages, an upper bound. Neighbours are counted within 0.4 Å of the sum of their covalent radii but not across four-membered rings, and their means are over the atoms. The mean bond length averages each kind of bond's median. The formation energy is from the elements' crystals and molecules, whose runs had their own cutoff and k-meshes, with no correction. The electrons' responses are plain r²SCAN's. The spectrum is of independent electrons on a finer mesh, with the empty bands raised by HSE06's shift. Tauc's line is fitted where α is 100,000 to 400,000 per cm. The index is at 1550 nm, from that spectrum alone. The index leaves out the defects' absorption, below the Tauc gap or under 0.25 eV in r²SCAN. A nearly gapless cell's index can be a fifth from the others'.", "check_against_measurements": {"summary": "Against measurements on chalcogenide films and glasses, this method's mean error, and its root-mean-square error in a change, were: density 3% low and 4% (32 cases, and 1 with no value); Young's modulus 14% low and 20% (32 cases); index 7% high and 11% (18 cases); dielectric constant κ 4% high and 24% (8 cases, and 2 with no value); Tauc gap 22% low and 29% (27 cases). Over amorphous materials of all sorts, they were 1% high and 2% for 50 bond lengths, and 1% high and 13% for 53 coordination numbers. Between like materials the Tauc gap did no better than predicting no change. There were too few cases to judge dielectric constant κ. No formation energy or thermal conductivity was compared.", "properties": {"density": {"bar": "met", "least_change_taken_as_resolved": "10%"}, "Young's modulus": {"bar": "missed, with an error in a change of 20%, against a bar of 13% and 44% for predicting no change", "least_change_taken_as_resolved": "22%"}, "refractive index": {"bar": "missed, with an error in a change of 11%, against a bar of 3.5% and 22% for predicting no change", "least_change_taken_as_resolved": "13%"}, "mean bond length": {"bar": "missed, with an error in a change of 2.7% among films, against a bar of 2% and 22% for predicting no change", "least_change_taken_as_resolved": "4%"}, "mean coordination number": {"bar": "missed, with an error in a change of 13% (15% among films), against a bar of 10% and 69% for predicting no change", "least_change_taken_as_resolved": "17%"}}, "failed": {"Tauc gap, between like materials": "an error in a change of 29%, against a bar of 9% and 24% for predicting no change"}}, "atoms_in_the_cell": {"As": 38, "Ge": 29, "Se": 33}, "density_g_per_cm3": 4.737, "youngs_modulus_gpa": 32.511, "mean_coordination": 2.98, "mean_bond_length_angstrom": 2.457, "formation_energy_ev_per_atom": -0.039, "bulk_modulus_gpa": 23.732, "shear_modulus_gpa": 12.783, "failures": [], "structure_from_the_learned_potential": {"cubic_cell_side_angstrom": 13.833, "positions_angstrom": {"As": [[2.137, 6.671, 9.736], [0.158, 4.224, 8.004], [12.107, 2.55, 13.829], [2.589, 0.315, 9.625], [4.256, 4.45, 8.014], [10.243, 13.253, 0.966], [9.94, 10.965, 2.02], [5.569, 2.157, 2.025], [6.997, 0.724, 0.634], [8.154, 11.958, 11.695], [4.379, 7.49, 12.886], [13.246, 2.383, 9.487], [8.238, 3.884, 8.285], [1.411, 12.818, 11.35], [1.29, 2.842, 11.149], [4.79, 8.109, 7.39], [6.272, 4.978, 9.367], [13.234, 12.552, 9.852], [3.33, 13.003, 2.902], [3.665, 9.596, 1.732], [2.921, 4.065, 3.203], [0.477, 0.922, 12.504], [10.011, 5.533, 9.218], [7.327, 5.84, 1.197], [6.63, 4.631, 4.562], [7.551, 3.696, 2.474], [2.312, 8.098, 0.245], [7.159, 8.289, 10.65], [7.658, 2.924, 5.999], [0.389, 0.429, 8.308], [3.571, 11.845, 0.741], [2.051, 3.488, 0.896], [11.47, 0.147, 10.932], [1.567, 1.116, 0.959], [13.185, 1.442, 2.029], [1.755, 6.723, 6.225], [4.189, 6.094, 6.132], [12.709, 13.045, 1.061]], "Ge": [[7.339, 0.568, 4.288], [5.94, 9.678, 5.688], [10.435, 12.382, 12.515], [4.966, 5.766, 0.697], [9.86, 11.855, 4.364], [11.545, 6.025, 4.525], [3.436, 8.799, 9.452], [6.223, 0.682, 12.075], [6.765, 7.241, 8.505], [0.176, 4.004, 13.007], [3.66, 12.241, 8.495], [4.669, 12.938, 6.297], [8.213, 11.021, 6.238], [11.732, 5.09, 7.453], [9.92, 5.34, 12.866], [8.133, 1.582, 9.342], [5.425, 2.543, 7.045], [5.992, 12.377, 0.958], [12.288, 11.18, 2.651], [8.836, 10.013, 10.328], [1.09, 4.987, 4.57], [10.863, 8.995, 11.403], [4.431, 3.415, 0.234], [4.652, 11.425, 4.329], [0.442, 7.56, 11.265], [5.116, 9.806, 11.087], [7.992, 6.718, 4.788], [10.072, 0.006, 8.894], [1.634, 9.803, 3.144]], "Se": [[12.131, 11.399, 5.01], [3.892, 1.294, 5.73], [6.783, 11.98, 3.253], [13.29, 5.595, 2.985], [10.988, 4.264, 10.999], [5.772, 1.26, 9.059], [9.863, 7.199, 3.371], [3.489, 5.746, 11.471], [7.588, 4.805, 12.889], [12.059, 10.618, 12.632], [7.134, 13.227, 6.575], [4.561, 2.529, 11.952], [1.316, 12.125, 3.779], [10.824, 4.348, 1.014], [7.258, 10.725, 13.561], [6.5, 8.286, 3.82], [8.656, 7.416, 6.997], [5.719, 11.417, 9.294], [12.403, 8.034, 9.85], [8.371, 1.883, 11.632], [3.713, 6.26, 2.677], [13.474, 9.189, 2.047], [13.452, 6.284, 13.141], [12.244, 7.22, 6.45], [9.687, 11.221, 8.347], [10.765, 4.025, 5.533], [10.137, 7.683, 13.276], [9.726, 0.401, 4.145], [0.552, 3.093, 5.93], [1.884, 8.977, 5.394], [1.445, 9.485, 12.296], [2.019, 10.469, 8.504], [11.33, 0.799, 7.207]]}}, "structure_relaxed_by_dft": {"cubic_cell_side_angstrom": 13.838, "positions_angstrom": {"As": [[2.146, 6.678, 9.754], [0.127, 4.267, 8.079], [12.082, 2.602, 13.743], [2.65, 0.304, 9.796], [4.202, 4.416, 8.012], [10.239, 13.239, 0.974], [9.945, 10.966, 2.062], [5.594, 2.149, 2.021], [6.998, 0.705, 0.607], [8.139, 11.923, 11.718], [4.509, 7.541, 12.91], [13.279, 2.388, 9.564], [8.19, 3.922, 8.282], [1.386, 12.792, 11.419], [1.339, 2.881, 11.176], [4.756, 8.12, 7.351], [6.186, 4.949, 9.381], [13.198, 12.579, 9.91], [3.333, 13.058, 2.865], [3.657, 9.615, 1.754], [2.892, 4.012, 3.218], [0.477, 0.954, 12.527], [9.915, 5.574, 9.149], [7.394, 5.778, 1.198], [6.645, 4.588, 4.501], [7.611, 3.603, 2.426], [2.392, 8.079, 0.24], [7.151, 8.287, 10.625], [7.664, 2.911, 5.996], [0.452, 0.448, 8.414], [3.568, 11.864, 0.719], [2.052, 3.525, 0.898], [11.43, 0.205, 10.991], [1.502, 1.166, 0.986], [13.093, 1.528, 1.999], [1.769, 6.716, 6.249], [4.208, 6.073, 6.125], [12.708, 13.079, 1.081]], "Ge": [[7.35, 0.564, 4.312], [5.941, 9.657, 5.627], [10.412, 12.38, 12.52], [5.003, 5.757, 0.741], [9.877, 11.892, 4.433], [11.536, 6.038, 4.507], [3.429, 8.818, 9.434], [6.19, 0.605, 12.056], [6.683, 7.219, 8.495], [0.157, 4.069, 13.009], [3.667, 12.285, 8.529], [4.675, 12.903, 6.308], [8.27, 10.962, 6.277], [11.69, 5.06, 7.45], [9.885, 5.358, 12.794], [8.195, 1.619, 9.331], [5.424, 2.534, 7.008], [6.007, 12.358, 0.97], [12.283, 11.209, 2.687], [8.838, 10.034, 10.299], [1.083, 4.988, 4.62], [10.848, 9.007, 11.368], [4.455, 3.411, 0.229], [4.554, 11.399, 4.32], [0.453, 7.572, 11.29], [5.116, 9.816, 11.056], [7.958, 6.694, 4.74], [10.137, 0.006, 8.89], [1.618, 9.838, 3.153]], "Se": [[12.16, 11.393, 5.051], [3.957, 1.258, 5.641], [6.725, 12.014, 3.287], [13.301, 5.564, 2.996], [10.962, 4.313, 10.918], [5.825, 1.307, 9.034], [9.858, 7.259, 3.39], [3.571, 5.804, 11.47], [7.555, 4.815, 12.836], [12.04, 10.611, 12.626], [7.145, 13.19, 6.577], [4.591, 2.498, 11.944], [1.33, 12.174, 3.786], [10.808, 4.408, 0.956], [7.258, 10.669, 13.602], [6.462, 8.235, 3.729], [8.582, 7.367, 6.985], [5.731, 11.359, 9.212], [12.445, 8.085, 9.839], [8.375, 1.77, 11.655], [3.721, 6.214, 2.738], [13.458, 9.209, 2.064], [13.412, 6.336, 13.16], [12.265, 7.186, 6.447], [9.821, 11.267, 8.409], [10.771, 4.012, 5.488], [10.124, 7.697, 13.247], [9.725, 0.434, 4.12], [0.563, 3.104, 6.032], [1.904, 8.972, 5.384], [1.49, 9.483, 12.325], [2.005, 10.53, 8.538], [11.492, 0.728, 7.214]]}}, "run_times": ["melt and quench on a learned NEP in LAMMPS, and an anneal on PET-MAD-S 1.6, 6 runs (100 atoms): 1,548 to 1,583 s each on 4 vCPUs (AMD EPYC).", "r²SCAN+rVV10 relaxation in VASP, 6 runs (100 atoms): 282 to 764 s each on 16 vCPUs (AMD EPYC, Intel Xeon).", "r²SCAN response to a field in VASP, 3 runs (100 atoms): 1,704 to 2,268 s each on 16 vCPUs (AMD EPYC).", "r²SCAN+rVV10 force constants in VASP, 3 runs (100 atoms): 320 to 693 s each on 16 vCPUs (AMD EPYC, Intel Xeon).", "r²SCAN+rVV10 elastic constants in VASP, 6 runs (100 atoms): 573 to 959 s each on 16 vCPUs (AMD EPYC, Intel Xeon).", "HSE06 levels in VASP, 4 runs (100 atoms): 119 to 212 s each on 16 vCPUs (AMD EPYC, Intel Xeon).", "r²SCAN optical spectrum in VASP, 4 runs (100 atoms): 332 to 698 s each on 16 vCPUs (AMD EPYC, Intel Xeon).", "r²SCAN response to a field in VASP, with no result: 80 s on 16 vCPUs (AMD EPYC)."]}